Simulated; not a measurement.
{"property": "core-level binding energies and their shifts (XPS)", "surface": "bare β-Si₃N₄(10-10)", "species": "ZrCl4 (zirconium tetrachloride), after a reaction on the surface. It is split into Cl2Zr (bonded to the surface's N and Si) and 2 × Cl (bonded to the surface's Si). Within the adsorbate 2 Zr–Cl bonds opened. Within the slab 1 Si–N bond opened.", "structure_from": "r²SCAN+rVV10 in our DFT code relaxed it, after a search with a learned potential. That search was for the whole adsorbate and met this product on the way, so other products may lie lower, and the barrier to it wasn't calculated. In that functional it lies at -6.75 eV from the clean slab and the free adsorbate.", "series": ["Core levels of the products of the adsorption of the compounds MCl4 on bare β-Si₃N₄(10-10), changing the central atom M"], "slab": "The slab was cut from the bulk crystal, with six planes of Si. Its lowest layers are held at the bulk's places, and their cut bonds are capped with H. Its top was annealed with the learned potential PET-MAD-S 1.6, and r²SCAN+rVV10 then chose among several forms. Here its cell has 36 Si, 48 N, 12 H, Zr and 4 Cl in all, on 1.32 nm², which makes 0.76 of the added species per nm². This is the cleaved face, on which half of the threefold Si atoms have sunk towards a fourth N. It has states in the gap.", "definition": "A binding energy is the energy that takes one electron out of that atom's core shell, with the other electrons relaxed and the nuclei held, as in the main line of an X-ray photoelectron spectrum (XPS). It counts from the clean face's vacuum level, with the substrate's own lines held where they are on the clean face, as spectra are aligned in practice. A measured spectrum counts from the sample's Fermi level, and so lies several eV lower, so it's the distances between the lines here, the substrate's included, that compare with one. A shift is this line less the other, so that a positive one is a higher binding energy. Its initial-state part is the change in the depth of the shell's Kohn–Sham level without a hole, and its final-state part is the rest, which is negative where the hole is better screened. Satellites, multiplets and vibrations are left out.", "method": "Plane-wave PAW DFT in VASP 6.6.1, in r²SCAN, HSE06 and PBEsol, all on that one structure, with a cutoff of 450 eV, real-space projectors, Gaussian smearing of 0.05 eV, the Γ point, and the Coulomb kernel cut off across the vacuum. The PAW files are Si_GW, N_GW, H, Zr_sv and Cl_GW. Each energy is the difference of two self-consistent total energies, with and without the hole (ΔSCF). The hole is spherical and has no spin, and the rest of the core is frozen. The runs have no spin. The electron leaves the slab. Our own classical correction turns the thin slab, with a hole in every cell, into a thick solid with one hole. It treats the hole as a charge in a layered dielectric (after Komsa and Pasquarello, Phys. Rev. Lett. 110, 095505, 2013), whose permittivity is the slab's own answer to a field in r²SCAN. With a hole the bands' fillings are held, with few or no empty bands, so VASP's warnings of too few bands and of their order are expected. The energy is minimised until a step gains under 3 meV, or for at most 16 steps (twice, if those still gain over 30), in PBEsol from the ground state's orbitals, and then in each other functional from the last one's. That aims at the state which grows out of the ground state, though where the hole pulls an empty level down, electrons can drift into it. Charges are Bader's, from critic2, and count the hole's own. They're only a rough guide to a shift, since a hole makes its atom's basin swell, and the border between two atoms of one element moves easily. So a species' gain of Bader electrons overstates what the hole draws from the slab, most of all where its atom is bonded to the surface. A bond here is a distance within about 0.4 Å of the sum of two covalent radii.", "scale": "The calculation gives only differences, so each functional is made to match one measured line of each element, which no shift depends on: Zr 3d5/2 at 178.8 eV from the Fermi level in zirconium (as given by the X-Ray Data Booklet), with HSE06 made to match r²SCAN on ZrCl4 gas instead; Cl 2p3/2 at 207.39 eV in HCl gas (as given by Beach, 1985); N 1s at 405.52 eV in NH3 gas (as given by Jana and Herbert, 2023); Si 2p3/2 at 107.1 eV in SiH4 gas (our estimate from the 107.3 eV that Ozaki et al., 2016 give for Si 2p, which we take for the doublet's centre). ", "known_errors": "Our lab check was on OH, water and small molecules on oxides, half of them on TiO₂. r²SCAN missed 14 measured shifts between two lines of one element in one sample by 0.30 eV on average, or 11% of their mean size (HSE06 by 0.31 eV and PBEsol by 0.29 eV), and by 1.1 at most, and had the right sign in 14 of the 14 of 0.2 eV or more. It missed 4 distances between lines of unlike elements by 0.34 eV on average, or 0.16% (HSE06 by 0.26 eV and PBEsol by 0.53 eV), and by 0.5 at most. That met our own marks. It had no case like this one, with such a species on this sort of substrate, so these values' errors may be larger. A transition metal's own line in a compound is less sure: r²SCAN missed 6 measured shifts of Ti, Cr, Fe and Co between gases by 0.45 eV on average, or 18% (HSE06 by 0.30 eV). The scale of Zr is set in a metallic crystal, and carries over to other materials less well. On such scales r²SCAN's binding energies of gases were off from measurements by -0.1 to +0.1 eV for Sn, -1.2 to -0.3 eV for Ti, -1.1 to -0.3 eV for Cr, +0.3 to +0.4 eV for Fe and +0.2 to +0.9 eV for Co (at most 0.3%), and no other element was tested. A distance between such a line and another element's has that error too, and shifts between like compounds should be surer. On the molecules by which we chose the PAW files, r²SCAN's shifts differed on average from those of all-electron PySCF, whose whole core relaxes, by 0.05 eV for Zr (2%; 4 molecules; 0.05 eV in the final-state part alone), 0.09 eV for Cl (3%; 7 molecules; 0.03 eV in the final-state part alone), 0.04 eV for N (1%; 8 molecules; 0.02 eV in the final-state part alone) and 0.18 eV for Si (7%; 6 molecules; 0.11 eV in the final-state part alone). In tests on a few insulators and semiconductors, a line moved by 0.03 eV on average and 0.16 at most with the holes twice as far apart, at the same coverage (21 holes, in PBEsol); by 0.03 eV on average and 0.10 at most with a thicker slab (9 holes, in PBEsol); by 0.01 eV on average and 0.08 at most with a finer k-mesh (15 holes, in PBEsol); by 0.03 eV on average and 0.13 at most with a cutoff of 600 eV and exact projectors (9 holes, in r²SCAN). Between our thin slabs of one compound, the distance of the substrate's own lines from each other varies by up to about 0.4 eV (0.7 in SrTiO₃). No shift of a surface species from a free molecule was checked against measurements, and such a one also has the error of the face's vacuum level. The lines are for this coverage, and include the field of the species in the other cells. In three PBEsol tests outside metals, a quarter of the coverage moved a line by 0.14 to 0.37 eV, or 14 to 27% of the species' change to the vacuum level. A line also depends on its structure: bonds 0.02 Å shorter moved one molecule's Hf 4f by 0.22 eV.", "not_calculated": "The lines of 1 further sort of atom in or beside the species.", "substrate": {"about": "Its own lines are of a hole on one atom near the clean slab's middle, which is only 2 Å under its outermost atoms, moved by their initial-state shifts to the mean of that element's atoms there.", "binding_energy_eV": {"Si 2p3/2": {"r²SCAN": 107.39, "HSE06": 107.44, "PBEsol": 107.27}, "N 1s": {"r²SCAN": 403.51, "HSE06": 403.59, "PBEsol": 403.66}}, "standard_deviation_of_those_atoms'_levels_in_r²SCAN_eV": {"Si": 0.34, "N": 0.62}, "electronic_permittivity_in_the_slab's_middle_in_r²SCAN": 4.0, "change_of_the_vacuum_level_from_the_clean_face's_in_r²SCAN_eV": -0.17}, "lines": [{"line": "Zr 3d5/2", "atom": "Zr1", "which_is": "Zr in Cl2Zr, bonded to 2 Cl, and to 3 N of the surface", "atoms_like_it_with_itself": 1, "bond_lengths_ang": {"Cl": [2.34, 2.81], "surface N": [2.01, 2.01, 2.43]}, "height_over_the_clean_face's_outermost_heavy_atom_ang": 1.4, "doubt": "Its energy was slow to settle, probably as electrons drifted into a level that the hole pulls down. So every functional's value may include some or all of that transfer, and a measured line may be split, or lie higher. ", "binding_energy_eV": {"r²SCAN": 187.54, "HSE06": 187.79, "PBEsol": 187.37}, "shifts": [{"from": "free ZrCl4's Zr bonded to 4 Cl", "eV": {"r²SCAN": -1.81, "HSE06": -1.56, "PBEsol": -1.59}, "initial-state_part_in_r²SCAN_eV": 0.24, "final-state_part_in_r²SCAN_eV": -2.05}], "in_r²SCAN": {"bader_charge_without_and_with_the_hole_e": [2.32, 2.12], "species'_gain_of_bader_electrons_with_the_hole": 0.92, "correction_for_the_hole's_images_already_included_eV": 2.0}}, {"line": "Cl 2p3/2", "atom": "Cl2", "which_is": "Cl in Cl2Zr, bonded to Zr, and to Si of the surface", "atoms_like_it_with_itself": 1, "bond_lengths_ang": {"Zr": [2.81], "surface Si": [2.2]}, "height_over_the_clean_face's_outermost_heavy_atom_ang": 2.4, "binding_energy_eV": {"r²SCAN": 206.54, "HSE06": 206.63, "PBEsol": 206.45}, "shifts": [{"from": "free ZrCl4's Cl bonded to Zr", "eV": {"r²SCAN": 0.55, "HSE06": 0.6, "PBEsol": 0.45}, "initial-state_part_in_r²SCAN_eV": 1.69, "final-state_part_in_r²SCAN_eV": -1.14}], "in_r²SCAN": {"bader_charge_without_and_with_the_hole_e": [-0.74, 0.0], "species'_gain_of_bader_electrons_with_the_hole": 0.29, "correction_for_the_hole's_images_already_included_eV": 2.19}}, {"line": "Cl 2p3/2", "atom": "Cl3", "which_is": "Cl, bonded to Si of the surface", "atoms_like_it_with_itself": 2, "bond_lengths_ang": {"surface Si": [2.04]}, "height_over_the_clean_face's_outermost_heavy_atom_ang": 2.5, "binding_energy_eV": {"r²SCAN": 205.29, "HSE06": 205.31, "PBEsol": 205.28}, "shifts": [{"from": "free ZrCl4's Cl bonded to Zr", "eV": {"r²SCAN": -0.7, "HSE06": -0.72, "PBEsol": -0.73}, "initial-state_part_in_r²SCAN_eV": 0.01, "final-state_part_in_r²SCAN_eV": -0.71}], "in_r²SCAN": {"bader_charge_without_and_with_the_hole_e": [-0.77, 0.02], "species'_gain_of_bader_electrons_with_the_hole": 0.19, "correction_for_the_hole's_images_already_included_eV": 2.22}}, {"line": "Cl 2p3/2", "atom": "Cl4", "which_is": "Cl in Cl2Zr, bonded to Zr", "atoms_like_it_with_itself": 1, "bond_lengths_ang": {"Zr": [2.34]}, "height_over_the_clean_face's_outermost_heavy_atom_ang": 3.1, "binding_energy_eV": {"r²SCAN": 205.01, "HSE06": 205.09, "PBEsol": 204.99}, "shifts": [{"from": "free ZrCl4's Cl bonded to Zr", "eV": {"r²SCAN": -0.99, "HSE06": -0.94, "PBEsol": -1.02}, "initial-state_part_in_r²SCAN_eV": 0.22, "final-state_part_in_r²SCAN_eV": -1.21}], "in_r²SCAN": {"bader_charge_without_and_with_the_hole_e": [-0.61, 0.09], "species'_gain_of_bader_electrons_with_the_hole": 0.36, "correction_for_the_hole's_images_already_included_eV": 2.28}}, {"line": "N 1s", "atom": "N5", "which_is": "surface N bonded to 3 Si, and to Zr of the species", "atoms_like_it_with_itself": 1, "bond_lengths_ang": {"Si": [1.73, 1.78, 1.78], "species Zr": [2.43]}, "height_over_the_clean_face's_outermost_heavy_atom_ang": -0.3, "binding_energy_eV": {"r²SCAN": 404.42, "HSE06": 404.59, "PBEsol": 404.52}, "shifts": [{"from": "the substrate's own line", "eV": {"r²SCAN": 0.91, "HSE06": 1.0, "PBEsol": 0.86}, "initial-state_part_in_r²SCAN_eV": 0.98, "final-state_part_in_r²SCAN_eV": -0.07}], "in_r²SCAN": {"bader_charge_without_and_with_the_hole_e": [-2.29, -1.73], "correction_for_the_hole's_images_already_included_eV": 2.0}}, {"line": "Si 2p3/2", "atom": "Si6", "which_is": "surface Si bonded to 3 N, and to Cl of the species", "atoms_like_it_with_itself": 2, "bond_lengths_ang": {"N": [1.69, 1.71, 1.76], "species Cl": [2.04]}, "height_over_the_clean_face's_outermost_heavy_atom_ang": 0.4, "binding_energy_eV": {"r²SCAN": 107.99, "HSE06": 108.07, "PBEsol": 107.83}, "shifts": [{"from": "the substrate's own line", "eV": {"r²SCAN": 0.6, "HSE06": 0.63, "PBEsol": 0.56}, "initial-state_part_in_r²SCAN_eV": 0.51, "final-state_part_in_r²SCAN_eV": 0.09}], "in_r²SCAN": {"bader_charge_without_and_with_the_hole_e": [3.06, 2.91], "correction_for_the_hole's_images_already_included_eV": 2.05}}, {"line": "Si 2p3/2", "atom": "Si7", "which_is": "surface Si bonded to 3 N, and to Cl of the species", "atoms_like_it_with_itself": 1, "bond_lengths_ang": {"N": [1.68, 1.68, 1.73], "species Cl": [2.2]}, "height_over_the_clean_face's_outermost_heavy_atom_ang": 0.4, "binding_energy_eV": {"r²SCAN": 108.6, "HSE06": 108.73, "PBEsol": 108.41}, "shifts": [{"from": "the substrate's own line", "eV": {"r²SCAN": 1.21, "HSE06": 1.3, "PBEsol": 1.14}, "initial-state_part_in_r²SCAN_eV": 1.22, "final-state_part_in_r²SCAN_eV": -0.01}], "in_r²SCAN": {"bader_charge_without_and_with_the_hole_e": [3.04, 2.86], "correction_for_the_hole's_images_already_included_eV": 2.02}}, {"line": "N 1s", "atom": "N8", "which_is": "surface N bonded to 2 Si, and to Zr of the species", "atoms_like_it_with_itself": 2, "bond_lengths_ang": {"Si": [1.73, 1.74], "species Zr": [2.01]}, "height_over_the_clean_face's_outermost_heavy_atom_ang": 0.0, "binding_energy_eV": {"r²SCAN": 403.14, "HSE06": 403.26, "PBEsol": 403.29}, "shifts": [{"from": "the substrate's own line", "eV": {"r²SCAN": -0.37, "HSE06": -0.33, "PBEsol": -0.37}, "initial-state_part_in_r²SCAN_eV": -0.02, "final-state_part_in_r²SCAN_eV": -0.35}], "in_r²SCAN": {"bader_charge_without_and_with_the_hole_e": [-2.02, -1.59], "correction_for_the_hole's_images_already_included_eV": 2.01}}, {"line": "N 1s", "atom": "N9", "which_is": "surface N bonded to 3 Si", "atoms_like_it_with_itself": 1, "bond_lengths_ang": {"Si": [1.75, 1.76, 1.78]}, "height_over_the_clean_face's_outermost_heavy_atom_ang": -2.0, "binding_energy_eV": {"r²SCAN": 403.68, "HSE06": 403.78, "PBEsol": 403.8}, "shifts": [{"from": "the substrate's own line", "eV": {"r²SCAN": 0.17, "HSE06": 0.19, "PBEsol": 0.14}, "initial-state_part_in_r²SCAN_eV": 0.35, "final-state_part_in_r²SCAN_eV": -0.18}], "in_r²SCAN": {"bader_charge_without_and_with_the_hole_e": [-2.3, -1.73], "correction_for_the_hole's_images_already_included_eV": 1.92}}], "agreement_of_the_functionals": {"shifts_whose_sign_they_agree_on": 9, "shifts_whose_sign_they_disagree_on": 0, "their_mean_span": "0.11 eV, or 14% of the shifts' mean size"}, "clean_face's_top_atoms'_binding_energies_in_r²SCAN_eV": ["N bonded to 2 Si, 0.0 Å deep: 400.91", "Si bonded to 3 N, 0.1 Å deep: 108.28", "N bonded to 3 Si, 0.4 Å deep: 403.96", "Si bonded to 4 N, 0.7 Å deep: 106.92", "Si bonded to 4 N, 0.6 Å deep: 108.38", "N bonded to 4 Si, 1.9 Å deep: 404.13"], "structure": {"about": "In Å, with z along the outward normal. The atoms with lines are numbered, and the rest of the species and the slab's nearest atoms follow.", "cell_ang": [[11.558, 0.0, 0.0], [-1.572, 11.451, 0.0], [0.0, 0.0, 20.0]], "atoms": ["Zr1 0.00 0.00 0.00", "Cl2 1.72 1.96 1.05", "Cl3 -0.72 -5.14 1.10", "Cl4 -1.05 -1.21 1.71", "N5 1.17 1.36 -1.65", "Si6 -0.55 -5.06 -0.93", "Si7 2.24 2.56 -1.00", "N8 -1.37 0.57 -1.36", "N9 -1.30 -1.51 -3.35", "Cl -4.99 -1.41 1.10", "N 1.74 4.12 -1.41", "N 3.84 2.28 -1.41", "N -1.56 -6.19 -1.69", "N 1.08 -5.31 -1.41", "Si -0.47 1.80 -2.17", "Si -2.33 -0.43 -2.42", "Si -0.10 -2.38 -2.42", "N -1.07 -3.44 -1.40", "Si -1.46 -1.65 -5.12", "Si 1.83 -0.21 -2.17", "N 0.75 -1.28 -1.36", "Si -4.94 -1.23 -0.93", "N -3.27 -1.53 -1.41", "N -0.57 1.57 -3.84", "N -3.47 2.40 -1.40", "N 1.61 -0.33 -3.84", "N -0.41 -0.45 -5.79", "Si -2.70 -3.09 -1.49", "N -0.91 -3.24 -5.57", "N -3.10 -1.33 -5.57", "N -3.45 0.42 -3.40", "N 0.89 -3.38 -3.40", "N -0.89 3.43 -1.85", "N 3.51 -0.40 -1.85"]}, "run_times": ["the ground state of a slab in VASP, in PBEsol and then r²SCAN and then HSE06, with its answer to a field (101 atoms): 657 s on 16 vCPUs (AMD EPYC).", "a core hole of a slab in VASP, in PBEsol and then r²SCAN and then HSE06, 9 runs (101 atoms): 338 to 620 s each on 16 vCPUs (AMD EPYC, Intel Xeon).", "a core hole of a slab in VASP, in r²SCAN and then HSE06 (101 atoms): 718 s on 16 vCPUs (AMD EPYC)."]}